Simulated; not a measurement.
{"formula": "FeGeSe", "space_group": "P2_1/c", "property": "Seebeck coefficient against doping and temperature", "of": {"carriers": "electrons"}, "method": {"name": "Boltzmann equation at a constant relaxation time, on r²SCAN's bands with spin–orbit coupling", "program": "The DFT code and BoltzTraP2 26.3.1", "known_error": "In our tests on 18 doped crystals with gaps under 1 eV in r²SCAN, it missed 76 measured coefficients by 24 μV/K in the median, and nine in ten by under 100."}, "notes": ["BoltzTraP2 interpolated the bands from 262 k-points that symmetry leaves distinct, and misses further points near the edges by about 2 meV.", "The undoped values hang on the gap, and the coefficient above all on the assumption that electrons and holes have the same relaxation time. At 300 K they hold only for a perfect crystal, since a real one's defects can outnumber so few carriers. At 300 K the coefficient can be tens of μV/K off, since the sums count no state over 18 kT from the Fermi level.", "Each mass is that of one parabolic band with as many electrons and the same conductivity or Seebeck coefficient. Those are of the electrons alone, and count the undoped crystal's own among them.", "The values without an axis are for grains of all orientations side by side. In so low a symmetry the axes are the conductivity's principal ones, which are found anew at each doping and temperature.", "While one sign of carrier conducts, the coefficient depends on how the relaxation time changes with energy, and not on its length. The second set of values has scattering in proportion to the density of states, which in doped crystals missed measurements by more, nearly always falling short, and sometimes had the wrong sign.", "Doping only moves the Fermi level in the static crystal's bands, which is crude at 10²¹ per cm³. Phonon drag and polarons are left out, and whether the crystal can be so doped or so heated isn't calculated."], "caution": "Some of these results are doubtful; see the notes after them.", "structure": {"cell": {"a": 5.797, "b": 6.03, "c": 6.027, "beta": 118.43}, "sites": [["Fe", "4e", 0.2403, 0.005, 0.4981], ["Ge", "4e", 0.3467, 0.6571, 0.6946], ["Se", "4e", 0.1599, 0.1252, 0.8251]], "relaxed_in": "r²SCAN", "starting_structure": "a calculated one from the Alexandria database"}, "values": {"net_doping_per_cm3": [1e+18, 1e+19, 1e+20, 1e+21], "seebeck_coefficient_microvolt_per_K": {"300 K": [-622, -425, -234, -79], "600 K": [-233, -385, -316, -136], "900 K": [-148, -167, -264, -176]}, "seebeck_coefficient_with_scattering_by_density_of_states_microvolt_per_K": {"300 K": [-563, -366, -180, -37], "600 K": [-411, -409, -257, -77], "900 K": [-275, -278, -267, -119]}, "seebeck_coefficient_by_axis_microvolt_per_K": {"best conducting": {"300 K": [-626, -428, -237, -83], "600 K": [-209, -450, -320, -138], "900 K": [-256, -269, -305, -175]}, "second": {"300 K": [-614, -417, -225, -69], "600 K": [-354, -346, -303, -124], "900 K": [-116, -133, -241, -168]}, "third": {"300 K": [-632, -435, -243, -88], "600 K": [-70, -316, -328, -150], "900 K": [-26, -51, -217, -189]}}, "conductivity_over_relaxation_time_1e18_per_ohm_m_s": {"300 K": [0.018, 0.18, 1.7, 16], "600 K": [0.14, 0.21, 1.5, 13], "900 K": [1.0, 1.1, 1.6, 9.8]}, "conductivity_over_relaxation_time_by_axis_1e18_per_ohm_m_s": {"best conducting": {"300 K": [0.023, 0.23, 2.3, 22], "600 K": [0.16, 0.27, 2.0, 18], "900 K": [1.2, 1.3, 2.1, 14]}, "second": {"300 K": [0.021, 0.21, 2.0, 16], "600 K": [0.16, 0.23, 1.6, 13], "900 K": [1.1, 1.1, 1.7, 9.6]}, "third": {"300 K": [0.0089, 0.09, 0.9, 8.8], "600 K": [0.094, 0.13, 0.83, 7.6], "900 K": [0.76, 0.77, 1.0, 6.1]}}, "undoped_seebeck_coefficient_microvolt_per_K": {"300 K": -306, "600 K": -202, "900 K": -146}, "undoped_seebeck_coefficient_with_scattering_by_density_of_states_microvolt_per_K": {"300 K": -766, "600 K": -406, "900 K": -275}, "undoped_seebeck_coefficient_by_axis_microvolt_per_K": {"best conducting": {"300 K": -144, "600 K": -138, "900 K": -254}, "second": {"300 K": -686, "600 K": -378, "900 K": -115}, "third": {"300 K": -19, "600 K": -30, "900 K": -23}}, "undoped_conductivity_over_relaxation_time_1e18_per_ohm_m_s": {"300 K": 0.0004, "600 K": 0.13, "900 K": 1.0}, "undoped_conductivity_over_relaxation_time_by_axis_1e18_per_ohm_m_s": {"best conducting": {"300 K": 0.00053, "600 K": 0.16, "900 K": 1.2}, "second": {"300 K": 0.00042, "600 K": 0.15, "900 K": 1.1}, "third": {"300 K": 0.00025, "600 K": 0.092, "900 K": 0.76}}, "undoped_carriers_of_each_sign_per_cm3": {"300 K": 1.5e+16, "600 K": 6.3e+18, "900 K": 6.5e+19}, "fermi_level_above_the_conduction_band_bottom_eV": {"300 K": [-0.12, -0.06, 0.01, 0.12], "600 K": [-0.2, -0.17, -0.06, 0.09], "900 K": [-0.19, -0.19, -0.14, 0.04]}, "conductivity_mass_in_electron_masses": {"300 K": [1.6, 1.6, 1.6, 1.8], "600 K": [1.9, 1.9, 1.9, 2.2], "900 K": [2.5, 2.5, 2.5, 2.9]}, "seebeck_mass_in_electron_masses": {"300 K": [2.7, 2.7, 2.8, 2.8], "600 K": [2.7, 2.7, 2.7, 2.7], "900 K": [2.7, 2.7, 2.7, 2.6]}, "highest_power_factor_over_relaxation_time_1e10_W_per_m_K2_s": {"300 K": 12, "600 K": 24, "900 K": 30}, "doping_at_that_power_factor_per_cm3": {"300 K": 4e+20, "600 K": 7e+20, "900 K": 1e+21}, "seebeck_coefficient_at_that_power_factor_microvolt_per_K": {"300 K": -138, "600 K": -166, "900 K": -176}, "gap_of_these_bands_eV": 0.51}, "ground_state": {"method": "r²SCAN", "program": "dft", "energy_above_hull_meV_per_atom": 215, "magnetic_order": "none"}, "notes_on_the_results": {"notes": ["The undoped crystal's own electrons and holes change the coefficient by 10 μV/K or more up to 10¹⁹ per cm³ at 600 K and up to 10²⁰ at 900 K, and the second set's often at heavier doping and lower temperature too. Those values hang on the gap, and on giving electrons and holes the same relaxation time. r²SCAN usually makes a gap too narrow.", "The bands have a gap of 0.51 eV, against a gap of 0.52 eV without spin–orbit coupling.", "Within 0.3 eV of their bottom, the conduction bands have minima at a point near k = (0.53, 0, −0.26) (2 valleys) and at a point near k = (0.32, 0.5, −0.18) (2 valleys, 0.29 eV higher). Here k is in the reciprocal axes of the conventional cell. Valleys with a barrier of under 15 meV between them count as one.", "The highest power factor is sought among the dopings of 10¹⁷ to 10²¹ per cm³ that give the coefficient the carriers' own sign, and leave the Fermi level within 0.5 eV of the gap. At 900 K it is still rising at one of those limits.", "The remaining notes are on the crystal's structure and ground state.", "At its size, the gap in r²SCAN is typically 20 to 40% too narrow, by our tests, and can be under half the real one."]}, "run_times": {"this_property": ["r²SCAN+SOC single point with band energies, 4 runs (12 atoms, 5×5×5 k-mesh): from 15 s (bands at 19 k-points) to 57 s (bands at 107 k-points) on 16 vCPUs, summing to 2.9 min.", "BoltzTraP2, band interpolation and Boltzmann transport (12 atoms, 16 bands, 262 irreducible k-points): 12 s on 4 vCPUs (AMD EPYC).", "BoltzTraP2, band interpolation and search for valleys (12 atoms, 16 bands, 262 irreducible k-points): 6 s on 4 vCPUs (AMD EPYC).", "Together these used 48 vCPU-minutes."]}}